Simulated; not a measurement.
{"formula": "Ag3AuSe2", "space_group": "I4_132", "property": "point defect", "of": {"defect": "F on Se's site"}, "method": {"name": "r²SCAN supercell at one k-point, searched from several starting structures in PBEsol, corrected for its size, and set against HSE06's band edges", "program": "VASP 6.6.1, with our DFT code for the band edges and the permittivity, and pydefect 0.10.1 for the correction"}, "notes": ["Charges from +1 to −1 were calculated, in a supercell of 48 atoms whose images lie 10.0 Å apart. There, at one mean-value k-point, away from Γ, VASP relaxed twelve defect structures with PBEsol, and then, with r²SCAN, the best at each charge that the defect held. A relaxation stops, often at its first step in the second functional, once it is predicted to gain under 4 meV more in the first or 8 meV in the second, and that gain is counted. One that runs out of steps may have up to 50 meV left. The size correction (after Kumagai and Oba) uses a static permittivity of 21, from our DFT code's perturbation theory with r²SCAN. That functional gives this crystal a direct gap of only 0.43 eV, so the permittivity is a rough one, from a coarse k-mesh that avoids the points of high symmetry.", "F₂ is taken as no richer than at 1000 K and 1 bar, and all else is at 0 K.", "Only the nearest neighbours are listed, so longer bonds may be left out.", "The remaining notes are on the crystal's structure and ground state.", "r²SCAN puts Cu's and Ag's filled d levels too high, so such a compound's gap is typically 0.6 to 1.1 eV too narrow, and can close."], "caution": "The crystal's structure or ground state is in some doubt; see the notes after the results.", "structure": {"cell": {"a": 10.036}, "sites": [["Ag", "24f", 0.3708, 0, 0.25], ["Au", "8a", 0.125, 0.125, 0.125], ["Se", "16e", 0.2675, 0.2675, 0.2675]], "relaxed_in": "r²SCAN", "starting_structure": "a measured one from the Crystallography Open Database"}, "values": {"host_band_gap_eV": 0.89, "stable_charges": [1, -1], "transition_levels": [{"charges": "+1/-1", "above_valence_band_eV": 0.77, "below_conduction_band_eV": 0.12}], "formation_energy_with_fermi_level_at_valence_band_top_eV": {"+1": 0.41, "-1": 1.94}, "formation_energy_with_fermi_level_in_mid_gap_eV": 0.85, "growth_for_these_energies": {"favours_the_defect": "most", "chemical_potentials_from_elements_at_0_K_eV": {"F": -2.24, "Se": -0.21}, "in_equilibrium_with": ["solid AuSe from the Materials Project", "solid Ag₂AuF from Alexandria", "solid Ag₃SeF from OQMD"]}}, "ground_state": {"method": "r²SCAN", "program": "our DFT code", "energy_above_hull_meV_per_atom": 0, "magnetic_order": "none"}, "notes_on_the_results": {"notes": ["Aligned by the mean electrostatic potential, HSE06's valence-band top lies 0.37 eV below r²SCAN's, and its conduction-band bottom 0.12 eV above r²SCAN's, whose gap is 0.40 eV with the supercell's settings. These values leave out spin–orbit coupling, which widens the ground state's gap by 0.02 eV. Unless it is said below, a deep level stays put while those edges move, so its depth changes by that edge's shift.", "The level (+1/−1) takes more than one electron at once (negative U), and there the charge 0 lies 0.12 eV higher by a hydrogen-like estimate.", "At a charge of +1, it has 1 Au at 2.14 Å and 6 Ag at 2.70 to 2.94 Å, where Se had 1 Au at 2.48 Å and 6 Ag at 2.76 to 2.88 Å, and lies 0.5 Å off the site. At a charge of −1, it has 4 Ag at 2.32 to 2.61 Å, where Se had 1 Au at 2.48 Å and 6 Ag at 2.76 to 2.88 Å (of which 2 Ag are now 3.19 to 4.06 Å away and 1 Au is now 4.01 Å away), and lies 1.2 Å off the site, and 2 Ag atoms have moved 1.0 to 1.2 Å off their sites.", "The remaining notes are on the crystal's structure and ground state.", "The ground state's band edges weren't searched for again with spin–orbit coupling, so its gap with that may be too wide."], "on_the_method": {"known_error": "Twenty donors' levels were 0.15 eV from measured ones on average, but the seven deeper than 0.1 eV were 0.4 off and the worst 1.4; formation energies were 0.5 eV off for Schottky and Frenkel pairs, nearly all in halides, and a like calculation of neutral oxygen vacancies was 0.8 eV off."}}, "run_times": {"this_property": ["Our DFT code, HSE06 single point, 2 runs (24 atoms, 3×3×3 k-mesh): 1.7 min each on 16 vCPUs (AMD EPYC).", "Our DFT code, r²SCAN single point with band energies (24 atoms, 32 k-points, bands at 4 k-points): 22 s on 4 vCPUs (AMD EPYC).", "Our DFT code, r²SCAN DFPT permittivity and Born charges with their ground state (24 atoms, 3×3×3 k-mesh): 12 min on 16 vCPUs (AMD EPYC).", "Our DFT code, r²SCAN DFPT Γ-point phonons with their ground state (24 atoms, 3×3×3 k-mesh): 35 min on 16 vCPUs (AMD EPYC).", "pydefect, finite-size charge corrections, 11 runs: 2 to 3 s each on 4 vCPUs (AMD EPYC), summing to 29 s.", "Its runs, timed or not, include those on the perfect crystal, and any on an element, but not those behind its hull of competing phases."]}}